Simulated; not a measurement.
{"material": "amorphous Al₀.₆Ti₀.₄O₁.₇ on GaN", "family": "amorphous insulators on GaN and silicon carbide", "design": {"channel": "GaN", "host": "Al", "guest": "Ti", "share": 0.4, "nitrogen": 0}, "what": "one periodic stack of amorphous Al₀.₆Ti₀.₄O₁.₇ and GaN(0001), with two interfaces", "formula": "Al26Ga120Ti17H18N120O82", "method": "Quenched from the melt with the learned potential PET-MAD, and partly relaxed in r²SCAN with the channel's inner planes held. The barriers use this stack's line-up, HSE06 edges for the channel, and dielectric-dependent PBE0 edges for the vibrating glass. The channel is two mirrored halves, whose backs are capped with hydrogen and face each other across a gap.", "check_against_measurements": {"summary": "Barriers for holes were compared with 18 photoemission values from three groups, mostly of simple oxides on GaN. A change of insulator within one group's values was 0.63 eV off, against 1.03 eV for predicting no change, but among the metal oxides alone it was hardly better than predicting no change. Barriers for electrons failed the same check (1.6 eV off, no better than no change), and oxynitrides, the interface's own dipole and the other properties are unchecked.", "properties": {"barrier for holes": {"bar": "missed, with an error in a change of 0.63 eV, where 0.5 was allowed and predicting no change gives 1.03", "least_change_taken_as_resolved": "0.65 eV"}}, "failed": {"barrier for electrons": "an error in a change of 1.63 eV, against a bar of 0.50 and 1.60 for predicting no change"}}, "known_limit": "Against 12 measured cases on GaN and SiC, ten of this method's conduction edges were within about 0.8 eV, as often high as low. MgO's was about 3 eV too low, and that of an oxide of Al and Ti 1.5 eV too high. So a change in the barrier for electrons between insulators was no better than predicting none.", "caveats": ["By our own rule, a cell is partly crystallised if its cations' strongest Bragg peak is over half a perfect crystal's. Glassy ones have 0.15 to 0.4 of it, and some lie between.", "The hybrid's gaps of these glasses can miss those of real films by about 2 eV either way. Silica's is 9.9 eV against a measured 8.9 (Afanas'ev and Stesmans, 2000), and MgO's barriers on GaN are 2.3 eV for holes and 0.1 for electrons, against a measured 1.2 and 2.8 (Supardan and colleagues, 2019)."], "why_null": "On GaN, this method put the conduction edge about 3 eV too low for MgO, and 1.5 eV too high for an oxide of Al and Ti, so it gives no barrier for electrons for insulators like those.", "against_photoemission": "This very pair wasn't compared. In the check's Al₀.₆₄Ti₀.₃₆O₁.₆₈ on GaN, the insulator's conduction edge over the channel's valence edge is 1.55 eV above one group's measured value, and the barrier for holes is 0.66 eV above one group's measured value. This design may miss by another amount.", "quench_ps": 14.1, "partly_crystallised": false, "strongest_bragg_peak_of_the_cations": 0.306, "barriers_ev": {"electrons": null, "holes": 1.071}, "r2scan_gap_at_one_k_point_ev": 2.359, "largest_force_left_ev_angstrom": 0.063, "structure_from_learned_potential": {"lattice_angstrom": [[9.567, 5.524, 0.0], [-9.567, 5.524, 0.0], [0.0, 0.0, 45.159]], "sites_fractional": [["Ga", 0.0025, 0.506, 0.6196], ["Ga", 0.1658, 0.835, 0.6227], ["Ga", 0.9938, 0.0044, 0.6214], ["Ga", 0.1701, 0.3422, 0.6203], ["Ga", 0.3305, 0.6705, 0.6216], ["Ga", 0.3257, 0.165, 0.6209], ["Ga", 0.4951, 0.504, 0.6213], ["Ga", 0.6683, 0.8356, 0.6209], ["Ga", 0.4991, 0.01, 0.6229], ["Ga", 0.6679, 0.3374, 0.6211], ["Ga", 0.8315, 0.6641, 0.6213], ["Ga", 0.8303, 0.1675, 0.6214], ["N", 0.1671, 0.6726, 0.6062], ["N", 0.3305, 0.001, 0.6071], ["N", 0.1624, 0.1701, 0.6065], ["N", 0.3334, 0.5069, 0.6058], ["N", 0.5007, 0.8404, 0.6097], ["N", 0.4964, 0.3347, 0.6091], ["N", 0.6659, 0.6676, 0.6069], ["N", 0.8297, 0.002, 0.606], ["N", 0.6649, 0.1697, 0.6068], ["N", 0.8339, 0.5017, 0.606], ["N", 0.9983, 0.8365, 0.6093], ["N", 0.9987, 0.3355, 0.6081], ["Ga", 0.1671, 0.6679, 0.5635], ["Ga", 0.333, 0.9997, 0.564], ["Ga", 0.166, 0.1669, 0.5637], ["Ga", 0.3336, 0.501, 0.5633], ["Ga", 0.5001, 0.8346, 0.5648], ["Ga", 0.4996, 0.3336, 0.5645], ["Ga", 0.6667, 0.6667, 0.5638], ["Ga", 0.833, 0.0002, 0.5634], ["Ga", 0.6662, 0.1667, 0.5639], ["Ga", 0.8333, 0.5002, 0.5633], ["Ga", 0.0002, 0.8338, 0.5647], ["Ga", 0.9997, 0.3332, 0.564], ["N", 0.0, 0.5, 0.5496], ["N", 0.1667, 0.8333, 0.5496], ["N", 0.0, 0.0, 0.5496], ["N", 0.1667, 0.3333, 0.5496], ["N", 0.3333, 0.6667, 0.5496], ["N", 0.3333, 0.1667, 0.5496], ["N", 0.5, 0.5, 0.5496], ["N", 0.6667, 0.8333, 0.5496], ["N", 0.5, 0.0, 0.5496], ["N", 0.6667, 0.3333, 0.5496], ["N", 0.8333, 0.6667, 0.5496], ["N", 0.8333, 0.1667, 0.5496], ["Ga", 0.0, 0.5, 0.5063], ["Ga", 0.1667, 0.8333, 0.5063], ["Ga", 0.0, 0.0, 0.5063], ["Ga", 0.1667, 0.3333, 0.5063], ["Ga", 0.3333, 0.6667, 0.5063], ["Ga", 0.3333, 0.1667, 0.5063], ["Ga", 0.5, 0.5, 0.5063], ["Ga", 0.6667, 0.8333, 0.5063], ["Ga", 0.5, 0.0, 0.5063], ["Ga", 0.6667, 0.3333, 0.5063], ["Ga", 0.8333, 0.6667, 0.5063], ["Ga", 0.8333, 0.1667, 0.5063], ["N", 0.1667, 0.6667, 0.4921], ["N", 0.3333, 1.0, 0.4921], ["N", 0.1667, 0.1667, 0.4921], ["N", 0.3333, 0.5, 0.4921], ["N", 0.5, 0.8333, 0.4921], ["N", 0.5, 0.3333, 0.4921], ["N", 0.6667, 0.6667, 0.4921], ["N", 0.8333, 1.0, 0.4921], ["N", 0.6667, 0.1667, 0.4921], ["N", 0.8333, 0.5, 0.4921], ["N", 0.0, 0.8333, 0.4921], ["N", 1.0, 0.3333, 0.4921], ["Ga", 0.1667, 0.6667, 0.4488], ["Ga", 0.3333, 1.0, 0.4488], ["Ga", 0.1667, 0.1667, 0.4488], ["Ga", 0.3333, 0.5, 0.4488], ["Ga", 0.5, 0.8333, 0.4488], ["Ga", 0.5, 0.3333, 0.4488], ["Ga", 0.6667, 0.6667, 0.4488], ["Ga", 0.8333, 1.0, 0.4488], ["Ga", 0.6667, 0.1667, 0.4488], ["Ga", 0.8333, 0.5, 0.4488], ["Ga", 0.0, 0.8333, 0.4488], ["Ga", 1.0, 0.3333, 0.4488], ["N", 0.0, 0.5, 0.4346], ["N", 0.1667, 0.8333, 0.4346], ["N", 0.0, 0.0, 0.4346], ["N", 0.1667, 0.3333, 0.4346], ["N", 0.3333, 0.6667, 0.4346], ["N", 0.3333, 0.1667, 0.4346], ["N", 0.5, 0.5, 0.4346], ["N", 0.6667, 0.8333, 0.4346], ["N", 0.5, 0.0, 0.4346], ["N", 0.6667, 0.3333, 0.4346], ["N", 0.8333, 0.6667, 0.4346], ["N", 0.8333, 0.1667, 0.4346], ["Ga", 0.0, 0.5, 0.3913], ["Ga", 0.1667, 0.8333, 0.3913], ["Ga", 0.0, 0.0, 0.3913], ["Ga", 0.1667, 0.3333, 0.3913], ["Ga", 0.3333, 0.6667, 0.3913], ["Ga", 0.3333, 0.1667, 0.3913], ["Ga", 0.5, 0.5, 0.3913], ["Ga", 0.6667, 0.8333, 0.3913], ["Ga", 0.5, 0.0, 0.3913], ["Ga", 0.6667, 0.3333, 0.3913], ["Ga", 0.8333, 0.6667, 0.3913], ["Ga", 0.8333, 0.1667, 0.3913], ["N", 0.1667, 0.6667, 0.3771], ["N", 0.3333, 1.0, 0.3771], ["N", 0.1667, 0.1667, 0.3771], ["N", 0.3333, 0.5, 0.3771], ["N", 0.5, 0.8333, 0.3771], ["N", 0.5, 0.3333, 0.3771], ["N", 0.6667, 0.6667, 0.3771], ["N", 0.8333, 1.0, 0.3771], ["N", 0.6667, 0.1667, 0.3771], ["N", 0.8333, 0.5, 0.3771], ["N", 0.0, 0.8333, 0.3771], ["N", 1.0, 0.3333, 0.3771], ["H", 0.3333, 1.0, 0.3545], ["H", 0.1667, 0.1667, 0.3545], ["H", 0.3333, 0.5, 0.3545], ["H", 0.5, 0.8333, 0.3545], ["H", 0.6667, 0.6667, 0.3545], ["H", 0.6667, 0.1667, 0.3545], ["H", 0.8333, 0.5, 0.3545], ["H", 0.0, 0.8333, 0.3545], ["H", 1.0, 0.3333, 0.3545], ["Ga", 0.0026, 0.498, 0.0022], ["Ga", 0.1664, 0.8358, 0.0007], ["Ga", 0.9955, 0.9966, 0.9996], ["Ga", 0.1667, 0.3303, 0.0012], ["Ga", 0.3325, 0.6647, 0.999], ["Ga", 0.336, 0.1716, 0.0014], ["Ga", 0.5015, 0.501, 0.9997], ["Ga", 0.6615, 0.8269, 0.0004], ["Ga", 0.5009, 0.0021, 0.0021], ["Ga", 0.6747, 0.3377, 0.9999], ["Ga", 0.8405, 0.668, 0.9977], ["Ga", 0.8296, 0.1624, 0.0004], ["N", 0.1691, 0.6695, 0.0139], ["N", 0.333, 0.0016, 0.0148], ["N", 0.1645, 0.1628, 0.0142], ["N", 0.3334, 0.4993, 0.0148], ["N", 0.4973, 0.8321, 0.0139], ["N", 0.5061, 0.3365, 0.0138], ["N", 0.6721, 0.6657, 0.0133], ["N", 0.8275, 0.9963, 0.0147], ["N", 0.6676, 0.1686, 0.015], ["N", 0.8373, 0.503, 0.0146], ["N", 0.0001, 0.833, 0.0143], ["N", 0.9972, 0.3273, 0.0147], ["Ga", 0.1678, 0.6676, 0.0574], ["Ga", 0.333, 0.0001, 0.0578], ["Ga", 0.1659, 0.1657, 0.0575], ["Ga", 0.3336, 0.5002, 0.0575], ["Ga", 0.4996, 0.8327, 0.0574], ["Ga", 0.5014, 0.3343, 0.0573], ["Ga", 0.6681, 0.6665, 0.0569], ["Ga", 0.8326, 0.9996, 0.0575], ["Ga", 0.6674, 0.1675, 0.0578], ["Ga", 0.8336, 0.5009, 0.0575], ["Ga", 0.9995, 0.8329, 0.0573], ["Ga", 0.9994, 0.332, 0.0578], ["N", 0.0, 0.5, 0.0717], ["N", 0.1667, 0.8333, 0.0717], ["N", 0.0, 0.0, 0.0717], ["N", 0.1667, 0.3333, 0.0717], ["N", 0.3333, 0.6667, 0.0717], ["N", 0.3333, 0.1667, 0.0717], ["N", 0.5, 0.5, 0.0717], ["N", 0.6667, 0.8333, 0.0717], ["N", 0.5, 0.0, 0.0717], ["N", 0.6667, 0.3333, 0.0717], ["N", 0.8333, 0.6667, 0.0717], ["N", 0.8333, 0.1667, 0.0717], ["Ga", 0.0, 0.5, 0.115], ["Ga", 0.1667, 0.8333, 0.115], ["Ga", 0.0, 0.0, 0.115], ["Ga", 0.1667, 0.3333, 0.115], ["Ga", 0.3333, 0.6667, 0.115], ["Ga", 0.3333, 0.1667, 0.115], ["Ga", 0.5, 0.5, 0.115], ["Ga", 0.6667, 0.8333, 0.115], ["Ga", 0.5, 0.0, 0.115], ["Ga", 0.6667, 0.3333, 0.115], ["Ga", 0.8333, 0.6667, 0.115], ["Ga", 0.8333, 0.1667, 0.115], ["N", 0.1667, 0.6667, 0.1292], ["N", 0.3333, 1.0, 0.1292], ["N", 0.1667, 0.1667, 0.1292], ["N", 0.3333, 0.5, 0.1292], ["N", 0.5, 0.8333, 0.1292], ["N", 0.5, 0.3333, 0.1292], ["N", 0.6667, 0.6667, 0.1292], ["N", 0.8333, 1.0, 0.1292], ["N", 0.6667, 0.1667, 0.1292], ["N", 0.8333, 0.5, 0.1292], ["N", 0.0, 0.8333, 0.1292], ["N", 1.0, 0.3333, 0.1292], ["Ga", 0.1667, 0.6667, 0.1725], ["Ga", 0.3333, 1.0, 0.1725], ["Ga", 0.1667, 0.1667, 0.1725], ["Ga", 0.3333, 0.5, 0.1725], ["Ga", 0.5, 0.8333, 0.1725], ["Ga", 0.5, 0.3333, 0.1725], ["Ga", 0.6667, 0.6667, 0.1725], ["Ga", 0.8333, 1.0, 0.1725], ["Ga", 0.6667, 0.1667, 0.1725], ["Ga", 0.8333, 0.5, 0.1725], ["Ga", 0.0, 0.8333, 0.1725], ["Ga", 1.0, 0.3333, 0.1725], ["N", 0.0, 0.5, 0.1867], ["N", 0.1667, 0.8333, 0.1867], ["N", 0.0, 0.0, 0.1867], ["N", 0.1667, 0.3333, 0.1867], ["N", 0.3333, 0.6667, 0.1867], ["N", 0.3333, 0.1667, 0.1867], ["N", 0.5, 0.5, 0.1867], ["N", 0.6667, 0.8333, 0.1867], ["N", 0.5, 0.0, 0.1867], ["N", 0.6667, 0.3333, 0.1867], ["N", 0.8333, 0.6667, 0.1867], ["N", 0.8333, 0.1667, 0.1867], ["Ga", 0.0, 0.5, 0.23], ["Ga", 0.1667, 0.8333, 0.23], ["Ga", 0.0, 0.0, 0.23], ["Ga", 0.1667, 0.3333, 0.23], ["Ga", 0.3333, 0.6667, 0.23], ["Ga", 0.3333, 0.1667, 0.23], ["Ga", 0.5, 0.5, 0.23], ["Ga", 0.6667, 0.8333, 0.23], ["Ga", 0.5, 0.0, 0.23], ["Ga", 0.6667, 0.3333, 0.23], ["Ga", 0.8333, 0.6667, 0.23], ["Ga", 0.8333, 0.1667, 0.23], ["N", 0.1667, 0.6667, 0.2442], ["N", 0.3333, 1.0, 0.2442], ["N", 0.1667, 0.1667, 0.2442], ["N", 0.3333, 0.5, 0.2442], ["N", 0.5, 0.8333, 0.2442], ["N", 0.5, 0.3333, 0.2442], ["N", 0.6667, 0.6667, 0.2442], ["N", 0.8333, 1.0, 0.2442], ["N", 0.6667, 0.1667, 0.2442], ["N", 0.8333, 0.5, 0.2442], ["N", 0.0, 0.8333, 0.2442], ["N", 1.0, 0.3333, 0.2442], ["H", 0.3333, 1.0, 0.2668], ["H", 0.1667, 0.1667, 0.2668], ["H", 0.3333, 0.5, 0.2668], ["H", 0.5, 0.8333, 0.2668], ["H", 0.6667, 0.6667, 0.2668], ["H", 0.6667, 0.1667, 0.2668], ["H", 0.8333, 0.5, 0.2668], ["H", 0.0, 0.8333, 0.2668], ["H", 1.0, 0.3333, 0.2668], ["Ti", 0.8746, 0.5058, 0.6846], ["O", 0.2621, 0.1906, 0.9065], ["Al", 0.6627, 0.1698, 0.9445], ["O", 0.0655, 0.4095, 0.8031], ["Al", 0.1809, 0.6765, 0.687], ["O", 0.1149, 0.5952, 0.7623], ["O", 0.4955, 0.5459, 0.6614], ["Al", 0.9528, 0.7826, 0.795], ["O", 0.4991, 0.0416, 0.9618], ["O", 0.02, 0.311, 0.7421], ["O", 0.2351, 0.2259, 0.8192], ["O", 0.2658, 0.1224, 0.6605], ["Ti", 0.3685, 0.326, 0.9303], ["Al", 0.4862, 0.6488, 0.9406], ["Ti", 0.4799, 0.0468, 0.8784], ["Ti", 0.4967, 0.8613, 0.7191], ["Al", 0.9691, 0.6192, 0.7506], ["O", 0.2499, 0.7305, 0.821], ["Al", 0.9334, 0.9578, 0.8846], ["O", 0.784, 0.869, 0.8601], ["O", 0.8508, 0.3451, 0.7015], ["O", 0.4749, 0.0257, 0.8158], ["Ti", 0.679, 0.0585, 0.786], ["O", 0.799, 0.6247, 0.6617], ["O", 0.6394, 0.8119, 0.9585], ["O", 0.0175, 0.4873, 0.9619], ["O", 0.6504, 0.0066, 0.7026], ["Ti", 0.652, 0.3681, 0.8859], ["O", 0.5321, 0.3761, 0.9129], ["O", 0.3655, 0.4244, 0.713], ["O", 0.331, 0.4823, 0.9188], ["O", 0.8237, 0.0846, 0.7666], ["Al", 0.9659, 0.1285, 0.7398], ["O", 0.5886, 0.2333, 0.717], ["Ti", 0.1586, 0.4643, 0.9396], ["O", 0.3008, 0.6469, 0.6615], ["O", 0.0903, 0.0653, 0.8658], ["O", 0.1638, 0.3267, 0.9605], ["Al", 0.0319, 0.7829, 0.9339], ["O", 0.1553, 0.9055, 0.8018], ["Al", 0.6668, 0.6609, 0.6748], ["O", 0.9423, 0.9619, 0.9613], ["O", 0.2917, 0.9803, 0.8579], ["Al", 0.6554, 0.8668, 0.8851], ["O", 0.5318, 0.8999, 0.7598], ["O", 0.9545, 0.9464, 0.8054], ["O", 0.3308, 0.1734, 0.7737], ["O", 0.0319, 0.8934, 0.9053], ["O", 0.7971, 0.4714, 0.7474], ["O", 0.7948, 0.1327, 0.6613], ["Ti", 0.2705, 0.2267, 0.736], ["Ti", 0.1554, 0.0721, 0.7937], ["O", 0.8065, 0.9667, 0.9087], ["Al", 0.2048, 0.0227, 0.8871], ["O", 0.4874, 0.0637, 0.6631], ["O", 0.6653, 0.7363, 0.7602], ["O", 0.9793, 0.2127, 0.8506], ["Al", 0.5421, 0.7624, 0.779], ["Al", 0.7997, 0.967, 0.9472], ["O", 0.4919, 0.7022, 0.7068], ["O", 0.5138, 0.4179, 0.7546], ["O", 0.5686, 0.2204, 0.8572], ["O", 0.7794, 0.113, 0.9593], ["Al", 0.8054, 0.9949, 0.6811], ["Al", 0.3407, 0.0233, 0.9469], ["Ti", 0.51, 0.5731, 0.7353], ["O", 0.6448, 0.8767, 0.8082], ["O", 0.7098, 0.8313, 0.6617], ["Al", 0.7859, 0.8591, 0.8211], ["O", 0.7578, 0.2036, 0.8188], ["Al", 0.8082, 0.7948, 0.7358], ["O", 0.1884, 0.8352, 0.6641], ["Al", 0.1438, 0.2361, 0.8513], ["Al", 0.3271, 0.5182, 0.6828], ["O", 0.86, 0.9617, 0.7178], ["Al", 0.9341, 0.3141, 0.8304], ["Ti", 0.6881, 0.2036, 0.6878], ["O", 0.5348, 0.7059, 0.9016], ["O", 0.4959, 0.5097, 0.9596], ["Ti", 0.0895, 0.582, 0.8086], ["O", 0.2602, 0.3626, 0.767], ["O", 0.6748, 0.5, 0.8605], ["O", 0.4026, 0.6164, 0.7614], ["O", 0.2242, 0.6157, 0.8835], ["O", 0.5496, 0.9339, 0.8748], ["O", 0.6242, 0.1859, 0.7737], ["O", 0.7296, 0.3421, 0.9599], ["Al", 0.0273, 0.5227, 0.8868], ["O", 0.9815, 0.0468, 0.6613], ["O", 0.488, 0.5245, 0.8137], ["Ti", 0.1693, 0.4707, 0.748], ["O", 0.2073, 0.3511, 0.6608], ["O", 0.3311, 0.9968, 0.9093], ["O", 0.0136, 0.6394, 0.7103], ["O", 0.5907, 0.3626, 0.8049], ["O", 0.2066, 0.5448, 0.7092], ["O", 0.3315, 0.8493, 0.7068], ["Ti", 0.3468, 0.5632, 0.8809], ["Ti", 0.3229, 0.0043, 0.6842], ["O", 0.3494, 0.1804, 0.9603], ["O", 0.1787, 0.876, 0.9595], ["O", 0.3341, 0.6471, 0.9582], ["O", 0.0877, 0.0949, 0.759], ["O", 0.0443, 0.3956, 0.9098], ["O", 0.696, 0.6492, 0.7125], ["O", 0.9353, 0.7691, 0.7547], ["O", 0.1179, 0.1881, 0.7112], ["O", 0.7797, 0.6975, 0.8138], ["O", 0.0325, 0.6427, 0.9158], ["Al", 0.2983, 0.9091, 0.8224], ["O", 0.98, 0.4819, 0.8484], ["Ti", 0.6288, 0.3301, 0.7523], ["Al", 0.8852, 0.5005, 0.9399], ["Al", 0.6471, 0.5267, 0.8234], ["O", 0.0191, 0.5455, 0.6601], ["O", 0.8243, 0.4295, 0.9033], ["O", 0.2757, 0.4039, 0.8624], ["Ti", 0.3889, 0.3648, 0.7921], ["Al", 0.5943, 0.209, 0.8169], ["O", 0.3023, 0.0986, 0.7156], ["Al", 0.1474, 0.1785, 0.6739], ["O", 0.7064, 0.3461, 0.661], ["O", 0.6048, 0.1629, 0.9086], ["O", 0.8865, 0.6551, 0.9576], ["O", 0.9587, 0.6258, 0.7952]]}, "structure_after_r2scan": {"lattice_angstrom": [[9.567, 5.524, 0.0], [-9.567, 5.524, 0.0], [0.0, 0.0, 45.159]], "sites_fractional": [["Ga", 0.0031, 0.5048, 0.6197], ["Ga", 0.1672, 0.8338, 0.6227], ["Ga", 0.9951, 0.0032, 0.6214], ["Ga", 0.171, 0.3401, 0.6205], ["Ga", 0.3311, 0.6684, 0.6216], ["Ga", 0.3268, 0.1629, 0.621], ["Ga", 0.4961, 0.5025, 0.6211], ["Ga", 0.6694, 0.8338, 0.6209], ["Ga", 0.5003, 0.0084, 0.6225], ["Ga", 0.6691, 0.3361, 0.6212], ["Ga", 0.8322, 0.6627, 0.6213], ["Ga", 0.8311, 0.1656, 0.6213], ["N", 0.1679, 0.6713, 0.6062], ["N", 0.3317, 0.9997, 0.607], ["N", 0.1637, 0.1686, 0.6065], ["N", 0.3339, 0.505, 0.6058], ["N", 0.5016, 0.8386, 0.6096], ["N", 0.4975, 0.3331, 0.609], ["N", 0.6668, 0.6662, 0.6067], ["N", 0.8307, 0.0003, 0.6059], ["N", 0.6662, 0.1688, 0.6068], ["N", 0.8348, 0.5005, 0.606], ["N", 0.9994, 0.8353, 0.6092], ["N", 0.9999, 0.3345, 0.6082], ["Ga", 0.1672, 0.6678, 0.5636], ["Ga", 0.3331, 0.9996, 0.564], ["Ga", 0.1662, 0.1669, 0.5638], ["Ga", 0.3335, 0.5008, 0.5634], ["Ga", 0.5003, 0.8345, 0.5649], ["Ga", 0.4996, 0.3333, 0.5646], ["Ga", 0.6669, 0.6667, 0.5638], ["Ga", 0.8331, 0.0001, 0.5635], ["Ga", 0.6664, 0.1666, 0.5639], ["Ga", 0.8334, 0.5001, 0.5634], ["Ga", 0.0002, 0.8337, 0.5648], ["Ga", 0.9999, 0.3332, 0.5642], ["N", 0.0, 0.5, 0.5496], ["N", 0.1667, 0.8333, 0.5496], ["N", 0.0, 0.0, 0.5496], ["N", 0.1667, 0.3333, 0.5496], ["N", 0.3333, 0.6667, 0.5496], ["N", 0.3333, 0.1667, 0.5496], ["N", 0.5, 0.5, 0.5496], ["N", 0.6667, 0.8333, 0.5496], ["N", 0.5, 0.0, 0.5496], ["N", 0.6667, 0.3333, 0.5496], ["N", 0.8333, 0.6667, 0.5496], ["N", 0.8333, 0.1667, 0.5496], ["Ga", 0.0, 0.5, 0.5063], ["Ga", 0.1667, 0.8333, 0.5063], ["Ga", 0.0, 0.0, 0.5063], ["Ga", 0.1667, 0.3333, 0.5063], ["Ga", 0.3333, 0.6667, 0.5063], ["Ga", 0.3333, 0.1667, 0.5063], ["Ga", 0.5, 0.5, 0.5063], ["Ga", 0.6667, 0.8333, 0.5063], ["Ga", 0.5, 0.0, 0.5063], ["Ga", 0.6667, 0.3333, 0.5063], ["Ga", 0.8333, 0.6667, 0.5063], ["Ga", 0.8333, 0.1667, 0.5063], ["N", 0.1667, 0.6667, 0.4921], ["N", 0.3333, 1.0, 0.4921], ["N", 0.1667, 0.1667, 0.4921], ["N", 0.3333, 0.5, 0.4921], ["N", 0.5, 0.8333, 0.4921], ["N", 0.5, 0.3333, 0.4921], ["N", 0.6667, 0.6667, 0.4921], ["N", 0.8333, 1.0, 0.4921], ["N", 0.6667, 0.1667, 0.4921], ["N", 0.8333, 0.5, 0.4921], ["N", 0.0, 0.8333, 0.4921], ["N", 1.0, 0.3333, 0.4921], ["Ga", 0.1667, 0.6667, 0.4488], ["Ga", 0.3333, 1.0, 0.4488], ["Ga", 0.1667, 0.1667, 0.4488], ["Ga", 0.3333, 0.5, 0.4488], ["Ga", 0.5, 0.8333, 0.4488], ["Ga", 0.5, 0.3333, 0.4488], ["Ga", 0.6667, 0.6667, 0.4488], ["Ga", 0.8333, 1.0, 0.4488], ["Ga", 0.6667, 0.1667, 0.4488], ["Ga", 0.8333, 0.5, 0.4488], ["Ga", 0.0, 0.8333, 0.4488], ["Ga", 1.0, 0.3333, 0.4488], ["N", 0.0, 0.5, 0.4346], ["N", 0.1667, 0.8333, 0.4346], ["N", 0.0, 0.0, 0.4346], ["N", 0.1667, 0.3333, 0.4346], ["N", 0.3333, 0.6667, 0.4346], ["N", 0.3333, 0.1667, 0.4346], ["N", 0.5, 0.5, 0.4346], ["N", 0.6667, 0.8333, 0.4346], ["N", 0.5, 0.0, 0.4346], ["N", 0.6667, 0.3333, 0.4346], ["N", 0.8333, 0.6667, 0.4346], ["N", 0.8333, 0.1667, 0.4346], ["Ga", 0.0, 0.5, 0.3913], ["Ga", 0.1667, 0.8333, 0.3913], ["Ga", 0.0, 0.0, 0.3913], ["Ga", 0.1667, 0.3333, 0.3913], ["Ga", 0.3333, 0.6667, 0.3913], ["Ga", 0.3333, 0.1667, 0.3913], ["Ga", 0.5, 0.5, 0.3913], ["Ga", 0.6667, 0.8333, 0.3913], ["Ga", 0.5, 0.0, 0.3913], ["Ga", 0.6667, 0.3333, 0.3913], ["Ga", 0.8333, 0.6667, 0.3913], ["Ga", 0.8333, 0.1667, 0.3913], ["N", 0.1667, 0.6667, 0.3771], ["N", 0.3333, 1.0, 0.3771], ["N", 0.1667, 0.1667, 0.3771], ["N", 0.3333, 0.5, 0.3771], ["N", 0.5, 0.8333, 0.3771], ["N", 0.5, 0.3333, 0.3771], ["N", 0.6667, 0.6667, 0.3771], ["N", 0.8333, 1.0, 0.3771], ["N", 0.6667, 0.1667, 0.3771], ["N", 0.8333, 0.5, 0.3771], ["N", 0.0, 0.8333, 0.3771], ["N", 1.0, 0.3333, 0.3771], ["H", 0.3333, 1.0, 0.3545], ["H", 0.1667, 0.1667, 0.3545], ["H", 0.3333, 0.5, 0.3545], ["H", 0.5, 0.8333, 0.3545], ["H", 0.6667, 0.6667, 0.3545], ["H", 0.6667, 0.1667, 0.3545], ["H", 0.8333, 0.5, 0.3545], ["H", 0.0, 0.8333, 0.3545], ["H", 1.0, 0.3333, 0.3545], ["Ga", 0.0029, 0.4968, 0.0019], ["Ga", 0.1666, 0.8346, 0.0005], ["Ga", 0.9958, 0.9956, 0.9993], ["Ga", 0.1672, 0.3292, 0.0009], ["Ga", 0.3327, 0.6633, 0.9986], ["Ga", 0.3359, 0.1705, 0.0011], ["Ga", 0.5017, 0.4997, 0.9992], ["Ga", 0.6618, 0.8258, 0.0001], ["Ga", 0.5011, 0.0011, 0.002], ["Ga", 0.6748, 0.3364, 0.9997], ["Ga", 0.8408, 0.6667, 0.9975], ["Ga", 0.83, 0.161, 0.0002], ["N", 0.1696, 0.6683, 0.0137], ["N", 0.3334, 0.0009, 0.0146], ["N", 0.1649, 0.1617, 0.0141], ["N", 0.3339, 0.4983, 0.0146], ["N", 0.4976, 0.8311, 0.0137], ["N", 0.5062, 0.3353, 0.0136], ["N", 0.6722, 0.6648, 0.0131], ["N", 0.8278, 0.9952, 0.0145], ["N", 0.6682, 0.1676, 0.0148], ["N", 0.8377, 0.5017, 0.0144], ["N", 0.0005, 0.8319, 0.0142], ["N", 0.9979, 0.3262, 0.0145], ["Ga", 0.1678, 0.6675, 0.0572], ["Ga", 0.3329, 0.0001, 0.0577], ["Ga", 0.1659, 0.1656, 0.0574], ["Ga", 0.3336, 0.5001, 0.0574], ["Ga", 0.4995, 0.8326, 0.0573], ["Ga", 0.5014, 0.3342, 0.0571], ["Ga", 0.6681, 0.6664, 0.0568], ["Ga", 0.8325, 0.9994, 0.0574], ["Ga", 0.6674, 0.1674, 0.0577], ["Ga", 0.8336, 0.5008, 0.0574], ["Ga", 0.9994, 0.8328, 0.0572], ["Ga", 0.9994, 0.3318, 0.0576], ["N", 0.0, 0.5, 0.0717], ["N", 0.1667, 0.8333, 0.0717], ["N", 0.0, 0.0, 0.0717], ["N", 0.1667, 0.3333, 0.0717], ["N", 0.3333, 0.6667, 0.0717], ["N", 0.3333, 0.1667, 0.0717], ["N", 0.5, 0.5, 0.0717], ["N", 0.6667, 0.8333, 0.0717], ["N", 0.5, 0.0, 0.0717], ["N", 0.6667, 0.3333, 0.0717], ["N", 0.8333, 0.6667, 0.0717], ["N", 0.8333, 0.1667, 0.0717], ["Ga", 0.0, 0.5, 0.115], ["Ga", 0.1667, 0.8333, 0.115], ["Ga", 0.0, 0.0, 0.115], ["Ga", 0.1667, 0.3333, 0.115], ["Ga", 0.3333, 0.6667, 0.115], ["Ga", 0.3333, 0.1667, 0.115], ["Ga", 0.5, 0.5, 0.115], ["Ga", 0.6667, 0.8333, 0.115], ["Ga", 0.5, 0.0, 0.115], ["Ga", 0.6667, 0.3333, 0.115], ["Ga", 0.8333, 0.6667, 0.115], ["Ga", 0.8333, 0.1667, 0.115], ["N", 0.1667, 0.6667, 0.1292], ["N", 0.3333, 1.0, 0.1292], ["N", 0.1667, 0.1667, 0.1292], ["N", 0.3333, 0.5, 0.1292], ["N", 0.5, 0.8333, 0.1292], ["N", 0.5, 0.3333, 0.1292], ["N", 0.6667, 0.6667, 0.1292], ["N", 0.8333, 1.0, 0.1292], ["N", 0.6667, 0.1667, 0.1292], ["N", 0.8333, 0.5, 0.1292], ["N", 0.0, 0.8333, 0.1292], ["N", 1.0, 0.3333, 0.1292], ["Ga", 0.1667, 0.6667, 0.1725], ["Ga", 0.3333, 1.0, 0.1725], ["Ga", 0.1667, 0.1667, 0.1725], ["Ga", 0.3333, 0.5, 0.1725], ["Ga", 0.5, 0.8333, 0.1725], ["Ga", 0.5, 0.3333, 0.1725], ["Ga", 0.6667, 0.6667, 0.1725], ["Ga", 0.8333, 1.0, 0.1725], ["Ga", 0.6667, 0.1667, 0.1725], ["Ga", 0.8333, 0.5, 0.1725], ["Ga", 0.0, 0.8333, 0.1725], ["Ga", 1.0, 0.3333, 0.1725], ["N", 0.0, 0.5, 0.1867], ["N", 0.1667, 0.8333, 0.1867], ["N", 0.0, 0.0, 0.1867], ["N", 0.1667, 0.3333, 0.1867], ["N", 0.3333, 0.6667, 0.1867], ["N", 0.3333, 0.1667, 0.1867], ["N", 0.5, 0.5, 0.1867], ["N", 0.6667, 0.8333, 0.1867], ["N", 0.5, 0.0, 0.1867], ["N", 0.6667, 0.3333, 0.1867], ["N", 0.8333, 0.6667, 0.1867], ["N", 0.8333, 0.1667, 0.1867], ["Ga", 0.0, 0.5, 0.23], ["Ga", 0.1667, 0.8333, 0.23], ["Ga", 0.0, 0.0, 0.23], ["Ga", 0.1667, 0.3333, 0.23], ["Ga", 0.3333, 0.6667, 0.23], ["Ga", 0.3333, 0.1667, 0.23], ["Ga", 0.5, 0.5, 0.23], ["Ga", 0.6667, 0.8333, 0.23], ["Ga", 0.5, 0.0, 0.23], ["Ga", 0.6667, 0.3333, 0.23], ["Ga", 0.8333, 0.6667, 0.23], ["Ga", 0.8333, 0.1667, 0.23], ["N", 0.1667, 0.6667, 0.2442], ["N", 0.3333, 1.0, 0.2442], ["N", 0.1667, 0.1667, 0.2442], ["N", 0.3333, 0.5, 0.2442], ["N", 0.5, 0.8333, 0.2442], ["N", 0.5, 0.3333, 0.2442], ["N", 0.6667, 0.6667, 0.2442], ["N", 0.8333, 1.0, 0.2442], ["N", 0.6667, 0.1667, 0.2442], ["N", 0.8333, 0.5, 0.2442], ["N", 0.0, 0.8333, 0.2442], ["N", 1.0, 0.3333, 0.2442], ["H", 0.3333, 1.0, 0.2668], ["H", 0.1667, 0.1667, 0.2668], ["H", 0.3333, 0.5, 0.2668], ["H", 0.5, 0.8333, 0.2668], ["H", 0.6667, 0.6667, 0.2668], ["H", 0.6667, 0.1667, 0.2668], ["H", 0.8333, 0.5, 0.2668], ["H", 0.0, 0.8333, 0.2668], ["H", 1.0, 0.3333, 0.2668], ["Ti", 0.8754, 0.5016, 0.6849], ["O", 0.2611, 0.1865, 0.9055], ["Al", 0.663, 0.1674, 0.9444], ["O", 0.063, 0.3969, 0.8037], ["Al", 0.1828, 0.6713, 0.687], ["O", 0.1167, 0.5841, 0.7621], ["O", 0.4977, 0.5431, 0.661], ["Al", 0.9551, 0.7731, 0.795], ["O", 0.4992, 0.039, 0.9615], ["O", 0.0229, 0.3026, 0.7411], ["O", 0.2341, 0.2197, 0.8193], ["O", 0.2692, 0.1182, 0.6606], ["Ti", 0.3662, 0.3208, 0.9298], ["Al", 0.4873, 0.6462, 0.9404], ["Ti", 0.4799, 0.0397, 0.8784], ["Ti", 0.5015, 0.8547, 0.7189], ["Al", 0.9718, 0.6104, 0.7506], ["O", 0.2519, 0.72, 0.8204], ["Al", 0.9348, 0.9524, 0.8844], ["O", 0.7847, 0.8599, 0.8602], ["O", 0.8548, 0.3407, 0.7006], ["O", 0.4744, 0.0167, 0.8146], ["Ti", 0.6852, 0.0516, 0.7862], ["O", 0.7995, 0.6217, 0.6614], ["O", 0.6403, 0.8101, 0.9581], ["O", 0.0181, 0.4846, 0.9617], ["O", 0.654, 0.0006, 0.7022], ["Ti", 0.6513, 0.3582, 0.8863], ["O", 0.5302, 0.3692, 0.9124], ["O", 0.3694, 0.4204, 0.7124], ["O", 0.3307, 0.4778, 0.9184], ["O", 0.8303, 0.0767, 0.7671], ["Al", 0.9711, 0.1205, 0.74], ["O", 0.5919, 0.2255, 0.7168], ["Ti", 0.1594, 0.4603, 0.9397], ["O", 0.3015, 0.6416, 0.6613], ["O", 0.0912, 0.0561, 0.8649], ["O", 0.1668, 0.3229, 0.9602], ["Al", 0.0326, 0.7783, 0.9338], ["O", 0.1563, 0.8954, 0.8018], ["Al", 0.6677, 0.6577, 0.6751], ["O", 0.9441, 0.9616, 0.961], ["O", 0.2928, 0.9707, 0.8577], ["Al", 0.6571, 0.862, 0.8849], ["O", 0.5381, 0.8948, 0.7593], ["O", 0.9541, 0.9359, 0.8051], ["O", 0.333, 0.165, 0.7748], ["O", 0.0331, 0.8884, 0.9051], ["O", 0.7995, 0.4639, 0.7461], ["O", 0.7964, 0.1282, 0.6609], ["Ti", 0.2744, 0.2163, 0.7367], ["Ti", 0.1546, 0.0618, 0.7946], ["O", 0.8079, 0.9624, 0.9083], ["Al", 0.2056, 0.0158, 0.8867], ["O", 0.4909, 0.0589, 0.6627], ["O", 0.667, 0.7294, 0.7596], ["O", 0.9797, 0.2048, 0.8518], ["Al", 0.5446, 0.7563, 0.7786], ["Al", 0.801, 0.9652, 0.9468], ["O", 0.4969, 0.6959, 0.7061], ["O", 0.5125, 0.4049, 0.7538], ["O", 0.5659, 0.2108, 0.8569], ["O", 0.7802, 0.111, 0.9589], ["Al", 0.8091, 0.9912, 0.6811], ["Al", 0.3407, 0.0206, 0.9468], ["Ti", 0.5129, 0.5643, 0.7354], ["O", 0.6467, 0.8662, 0.808], ["O", 0.7125, 0.8282, 0.6614], ["Al", 0.7865, 0.8471, 0.8213], ["O", 0.7587, 0.1939, 0.8192], ["Al", 0.8113, 0.7872, 0.7357], ["O", 0.1917, 0.8319, 0.6638], ["Al", 0.145, 0.23, 0.8519], ["Al", 0.331, 0.5149, 0.6828], ["O", 0.8633, 0.9545, 0.7175], ["Al", 0.934, 0.3055, 0.8316], ["Ti", 0.6904, 0.1979, 0.6874], ["O", 0.5343, 0.702, 0.9015], ["O", 0.4969, 0.5073, 0.9591], ["Ti", 0.0903, 0.5708, 0.8084], ["O", 0.2633, 0.354, 0.7665], ["O", 0.6756, 0.488, 0.8601], ["O", 0.4054, 0.6104, 0.7608], ["O", 0.2237, 0.6125, 0.883], ["O", 0.5519, 0.9289, 0.8738], ["O", 0.6312, 0.1784, 0.7732], ["O", 0.7291, 0.3396, 0.9597], ["Al", 0.0259, 0.5167, 0.8869], ["O", 0.9847, 0.0455, 0.6612], ["O", 0.4925, 0.5148, 0.8132], ["Ti", 0.1734, 0.4624, 0.7474], ["O", 0.2103, 0.3467, 0.6608], ["O", 0.3323, 0.9942, 0.9093], ["O", 0.0183, 0.6347, 0.7103], ["O", 0.5953, 0.353, 0.8041], ["O", 0.2093, 0.5394, 0.7089], ["O", 0.3365, 0.8432, 0.706], ["Ti", 0.3458, 0.5594, 0.8808], ["Ti", 0.3271, 0.9978, 0.6844], ["O", 0.3481, 0.1768, 0.9599], ["O", 0.1796, 0.8721, 0.9592], ["O", 0.3344, 0.6436, 0.9577], ["O", 0.0923, 0.085, 0.7591], ["O", 0.0462, 0.3912, 0.9098], ["O", 0.6986, 0.6413, 0.7124], ["O", 0.9376, 0.7608, 0.7546], ["O", 0.1237, 0.1803, 0.7116], ["O", 0.7818, 0.6866, 0.8137], ["O", 0.032, 0.638, 0.9155], ["Al", 0.2998, 0.8983, 0.8223], ["O", 0.9793, 0.474, 0.8486], ["Ti", 0.6316, 0.3211, 0.7524], ["Al", 0.885, 0.497, 0.9398], ["Al", 0.6498, 0.5152, 0.8231], ["O", 0.02, 0.5441, 0.6601], ["O", 0.8251, 0.4229, 0.9034], ["O", 0.2763, 0.4003, 0.8619], ["Ti", 0.3879, 0.3539, 0.7926], ["Al", 0.595, 0.1983, 0.8168], ["O", 0.308, 0.091, 0.716], ["Al", 0.1518, 0.1746, 0.6742], ["O", 0.708, 0.3428, 0.661], ["O", 0.6072, 0.1582, 0.9083], ["O", 0.8869, 0.6523, 0.9574], ["O", 0.9598, 0.615, 0.7946]]}, "definitions": "The barrier for holes is the channel's valence edge less the insulator's, and that for electrons is the insulator's conduction edge less the channel's. By our own rule, the glass's valence edge passes over one filled level for every 20 anions, which in oxides usually puts it 0.2 to 0.7 eV under the highest, and with nitrogen can put it further. Its conduction edge passes over up to as many empty levels that are spread over fewer than ten atoms.", "run_times": ["r²SCAN and HSE06 on the channel's crystal (4 atoms): 11 s on 16 vCPUs (Intel Xeon).", "melt, quench and vibrations of the glass with PET-MAD, 6 runs (116 atoms): 2,642 to 3,675 s each on 4 vCPUs (AMD EPYC).", "r²SCAN relaxation of the glass in the DFT code, 6 runs (116 atoms): 158 to 396 s each on 16 vCPUs (AMD EPYC, Intel Xeon).", "levels of the glass in the DFT code, once with HSE06 and twice with dielectric-dependent PBE0, 6 runs (116 atoms): 231 to 496 s each on 16 vCPUs (AMD EPYC, Intel Xeon).", "melt and quench of the insulator on the channel with PET-MAD, 10 runs (293 atoms): 660 to 1,867 s each on 16 vCPUs (AMD EPYC, Intel Xeon).", "r²SCAN relaxation of the stack in the DFT code, 10 runs (383 atoms): 359 to 759 s each on 16 vCPUs (AMD EPYC, Intel Xeon)."]}